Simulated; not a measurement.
{"formula": "BaCrRuP2", "space_group": "I-4m2", "property": "band gap", "method": {"name": "HSE06, without phonons or spin–orbit coupling", "program": "dft", "known_error": "In our tests HSE06 closed several narrow gaps, of up to 0.3 eV, and an optical one of 0.75 eV. A zero can also be false where the real crystal has a lower symmetry."}, "notes": ["The run keeps the crystal's symmetry, so it could miss a gap that needs orbitals or charges to order.", "The remaining notes are on the crystal's structure and ground state.", "r²SCAN puts the magnetic metals Cr, Fe and Co too low in energy beside many of their compounds, so one that has been made can seem unstable, most of all where that element is among its competing phases.", "r²SCAN can give a metal moments that are too large, or that the real one lacks, and can choose the wrong order."], "values": {"band_gap_eV": 0.0}, "structure": {"cell": {"a": 4.003, "c": 12.524}, "sites": [["Ba", "2a", 0, 0, 0], ["Cr", "2c", 0, 0.5, 0.25], ["Ru", "2d", 0, 0.5, 0.75], ["P", "4e", 0, 0, 0.3467]], "relaxed_in": "r²SCAN", "starting_structure": "a calculated one from the Alexandria database"}, "ground_state": {"method": "r²SCAN", "program": "dft", "energy_above_hull_meV_per_atom": 19, "band_gap_eV": 0.0, "magnetic_order": "antiferromagnetic"}, "run_times": {"this_property": ["HSE06 single point with band energies (10 atoms, 147 k-points, bands at 6 k-points, spin-polarised): 52 s on 16 vCPUs (AMD EPYC).", "HSE06 single point (10 atoms, 147 k-points, spin-polarised): 37 s on 16 vCPUs (AMD EPYC).", "Together these used 24 vCPU-minutes."]}}